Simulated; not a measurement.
{"formula": "Ti2Si", "space_group": "P6_3/mmc", "property": "plasma frequency and Fermi velocity", "method": {"name": "r²SCAN", "program": "The DFT code and BoltzTraP2 26.3.1", "known_error": "In our tests on 28 metals, its plasma frequencies missed the measured ones by 13% in the median and were mostly too high, most of all in the magnets Fe and FeSn, at 1.7 and 2.6 times the measured."}, "notes": ["BoltzTraP2 interpolated the bands from 4030 irreducible k-points. The sums over the Fermi surface are at 300 K, without spin–orbit coupling. The plasma frequency is Drude's, unscreened. All electrons are taken to have one mean free path λ, which isn't calculated. Correlations that make electrons heavier are left out.", "These are the figures of the magnetic order that is given, and can change much with that order."], "caution": "Some of these results are doubtful; see the notes after them.", "values": {"plasma_frequency_eV": 0.79, "rms_fermi_velocity_1e5_m_per_s": 2.2, "resistivity_times_mean_free_path_1e-16_ohm_m2": 187, "lowest_plasma_frequency_eV": 0.69, "highest_plasma_frequency_eV": 0.95, "resistivity_times_mean_free_path_along_best_axis_1e-16_ohm_m2": 138, "resistivity_times_mean_free_path_along_worst_axis_1e-16_ohm_m2": 227}, "structure": {"cell": {"a": 4.424, "c": 5.297}, "sites": [["Ti", "2a", 0, 0, 0], ["Ti", "2c", "1/3", "2/3", 0.25], ["Si", "2d", "1/3", "2/3", 0.75]], "relaxed_in": "r²SCAN", "starting_structure": "a calculated one from the Alexandria database"}, "ground_state": {"method": "r²SCAN", "program": "dft", "energy_above_hull_meV_per_atom": 57, "magnetic_order": "antiferromagnetic", "kind_of_order_is_decided_in_this_method": false}, "notes_on_the_results": {"notes": ["The plasma frequency is 0.69 eV in the ab plane and 0.95 along c, with a root mean square of 0.79. On their own k-mesh, these sums have 0.073 states per eV and atom at the Fermi level.", "The resistivity times λ is 227 × 10⁻¹⁶ Ω m² in the ab plane and 138 along c, with a harmonic mean of 187.", "In this method it has few carriers, whose number rests on a slight overlap of the bands, so these figures are only rough.", "The remaining notes are on the crystal's structure and ground state.", "The crystal lies 57 meV per atom above another structure of this formula, one built by analogy with a form of Hf₂Si, in space group I4/mcm.", "The magnetic order is undecided, since the lowest states are too close to rank with confidence. Only some starts reach its moments, and DFT often gives such a metal moments that the real one lacks, so this one's may not be real."]}, "run_times": {"this_property": ["r²SCAN single point with band energies, 16 runs (12 atoms, 605 k-points, spin-polarised): from 20 s (bands at 48 k-points) to 57 s (bands at 806 k-points) on 16 vCPUs (AMD EPYC), summing to 12 min.", "BoltzTraP2, band interpolation and Boltzmann transport, 5 runs (12 atoms): from 4 s (18 bands, 48 irreducible k-points) to 25 s (20 bands, 1,449 irreducible k-points) on 4 vCPUs (Intel Xeon), summing to 46 s.", "BoltzTraP2, band interpolation and Boltzmann transport (12 atoms, 20 bands, 4,030 irreducible k-points): 2.9 min on 32 vCPUs (AMD EPYC).", "Together these used 4.7 vCPU-hours."]}}